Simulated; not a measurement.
{"formula": "BaSr2PbO5", "space_group": "Immm", "property": "electric field gradients and quadrupole couplings", "method": {"name": "r²SCAN", "program": "dft", "known_error": "In our tests on 74 crystals, 83 quadrupole couplings of various elements lay typically 10% from the measured ones, and within 25% four times in five, though small ones can be far off."}, "notes": ["The gradients are for atoms at rest. Vzz is the tensor's principal value of largest size. A coupling is the size of eQVzz/h, for the isotope's tabulated quadrupole moment Q (Stone, IAEA, INDC(NDS)-0833, 2021). A site's number counts its element's sites in the structure's order.", "Spin–orbit coupling is left out, which can move the gradients at and beside Pb. In our tests it moved some heavy elements' by next to nothing, and Bi's in Bi₂Se₃ by over half.", "We haven't compared a gradient at Pb with measurement, so the known error doesn't cover it.", "The remaining notes are on the crystal's structure and ground state.", "The gap in r²SCAN is typically 20 to 30% too narrow, by our tests."], "values": {"sites": {"Ba": {"Vzz_1e21_V_per_m2": 11.7, "asymmetry": 0.24, "isotope": "137Ba", "quadrupole_coupling_size_MHz": 66.7, "highest_NQR_line_MHz": 33.7}, "Sr": {"Vzz_1e21_V_per_m2": -7.07, "asymmetry": 0.71, "isotope": "87Sr", "quadrupole_coupling_size_MHz": 52.1, "highest_NQR_line_MHz": 8.33}, "Pb": {"Vzz_1e21_V_per_m2": -5.41, "asymmetry": 0.58}, "O1": {"Vzz_1e21_V_per_m2": 10.4, "asymmetry": 0.18, "Vzz_axis": "along a (towards a neighbouring Pb)", "isotope": "17O", "quadrupole_coupling_size_MHz": 6.46, "highest_NQR_line_MHz": 1.93}, "O2": {"Vzz_1e21_V_per_m2": 5.48, "asymmetry": 0.32, "Vzz_axis": "along its bonds to Pb and Sr", "isotope": "17O", "quadrupole_coupling_size_MHz": 3.39, "highest_NQR_line_MHz": 0.998}}}, "structure": {"cell": {"a": 4.177, "b": 6.121, "c": 12.033}, "sites": [["Ba", "2a", 0, 0, 0], ["Sr", "4j", 0.5, 0, 0.2857], ["Pb", "2c", 0.5, 0.5, 0], ["O", "2d", 0.5, 0, 0.5], ["O", "8l", 0, 0.2435, 0.3669]], "relaxed_in": "r²SCAN", "starting_structure": "a calculated one from the Alexandria database"}, "ground_state": {"method": "r²SCAN", "program": "dft", "energy_above_hull_meV_per_atom": 47, "magnetic_order": "none"}, "notes_on_the_results": {"notes": ["By Löwdin's projections, O1's p orbital along the axis of Vzz holds 1.49 electrons, and the two across it 1.77 each on average; O2's p orbital along the axis of Vzz holds 1.55 electrons, and the two across it 1.72 each on average. These counts move charge from anions to cations, so they compare only between sites with like neighbours, and to about 0.03 electron. In our tests such counts followed large changes of a gradient, but not always those of about 10%."]}, "run_times": {"this_property": ["r²SCAN single point with electric field gradients (9 atoms, 243 k-points): 24 s on 4 vCPUs (Intel Xeon).", "r²SCAN single point (9 atoms, 243 k-points): 30 s on 4 vCPUs (Intel Xeon).", "Together these used 3.6 vCPU-minutes."]}}